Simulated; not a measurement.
{"formula": "CaMn2I6", "space_group": "P-31m", "property": "band gap", "method": {"name": "HSE06, without phonons or spin–orbit coupling, but for the values that name the coupling", "program": "dft", "known_error": "We have no test on such magnets, and in our tests on 44 magnetic insulators of 3d metals HSE06 missed the measured gap by 0.7 eV on average."}, "notes": ["Whether the gap is direct is judged in the zone of the magnetic cell, which is twice as large as the crystal's primitive cell and folds its bands.", "Excitations within a partly filled d shell can absorb light far below this gap.", "That is with the moments along c, and is only an estimate, since a magnet's band edges may be other states in the two methods.", "The remaining notes are on the crystal's structure and ground state.", "r²SCAN+U+rVV10 can choose the wrong magnetic order, or give one to a crystal that really has none."], "caution": "The crystal's structure or ground state is in some doubt; see the notes after the results.", "structure": {"cell": {"a": 7.362, "c": 6.933}, "sites": [["Ca", "1a", 0, 0, 0], ["Mn", "2c", "1/3", "2/3", 0], ["I", "6k", 0.3513, 0, 0.2456]], "relaxed_in": "r²SCAN+U+rVV10 (U = 1.7 eV on Mn)", "starting_structure": "a guess, made by putting other elements into another crystal's structure, and relaxing or resizing it with learned potentials"}, "values": {"band_gap_eV": 3.78, "gap_type": "indirect", "least_direct_gap_eV": 3.85, "band_gap_with_spin_orbit_eV": 3.55, "sizes_of_the_largest_moments_within_atomic_spheres_μB": {"Mn": 4.64}}, "ground_state": {"method": "r²SCAN+U+rVV10", "program": "dft", "energy_above_hull_meV_per_atom": 11, "band_gap_eV": 3.26, "band_gap_with_spin_orbit_eV": 3.03, "magnetic_order": "antiferromagnetic"}, "notes_on_the_results": {"notes": ["The gap with spin–orbit coupling is HSE06's, less the 0.23 eV that the coupling takes from the gap in r²SCAN+U+rVV10 on this structure.", "The remaining notes are on the crystal's structure and ground state.", "The ground state's band edges weren't searched for again with spin–orbit coupling, so its gap with that may be too wide."]}, "run_times": {"this_property": ["HSE06 single point with band energies (18 atoms, 12 k-points, bands at 5 k-points, spin-polarised): 94 s on 32 vCPUs (Intel Xeon)."]}}